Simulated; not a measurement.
{"molecule": "CoCl2Br", "what": "How bromodichlorocobalt ionises, takes up an electron and breaks into ions, in the gas", "formula": "BrCl2Co", "about": "Each species is calculated as one molecule in vacuum, in its lowest form found. Molecules are chosen to fill series, and some have never been made.", "series": ["The ions of MCl2Br, in the gas", "The ions of CoCl2X, in the gas", "The ions of CoClₙBr, in the gas", "The ions of CoCl₃₋ₙBrₙ, in the gas", "Ions by the loss of Cl from MCl2Br, in the gas", "Ions by the loss of Cl from CoCl2X, in the gas", "Ions by the loss of Cl from CoCl₃₋ₙBrₙ, in the gas", "Ions by the loss of Br from MCl2Br, in the gas", "Ions by the loss of X from CoCl2X, in the gas", "Ions by the loss of Br from CoClₙBr, in the gas", "Ions by the loss of Br from CoCl₃₋ₙBrₙ, in the gas"], "method": {"program": "PySCF 2.15.1, with density fitting. Our own code converges most of its orbitals, by direct minimisation, moves the atoms, and does some of its sums in a faster order.", "structures": "Relaxed in ωB97X-D3(BJ) and def2-TZVP (def2-SVP on C and H past 12 atoms), with core potentials beyond Kr, and with diffuse s and p functions for an anion. Differences of its forces gave the harmonic vibrations. Hirshfeld's charges and spins rest on spherical, spin-restricted Hartree–Fock atoms in their ground configurations, with fractional fillings.", "search": "A neutral's shapes, conformers and spins were searched with the learned potential OrbMol-v2, and then with DFT. Each ion was relaxed in its likely spins, first in def2-SVP, from the neutral's structure, from forms that the potential proposed and, with up to 8 atoms, from stretched and bent ones. It's the lowest form that any start reached, even if its bonds changed. Other isomers weren't searched for, and may lie lower.", "energies": "Differences of single points on those structures, with all electrons and scalar relativity (X2C), in x2c-TZVPPall with diffuse s, p and d functions (on H, x2c-TZVPall with a diffuse s). Each electronic state is the lowest found in ωB97X-D3(BJ), and the other methods start from it. Open shells are unrestricted, and so is a singlet where that was found to lower it. The main method is ωB97M-V, whose VV10 term is added after convergence, and B2GP-PLYP is a double hybrid. Each species has the spin that is lowest in ωB97M-V, unless all three other functionals put another lower. PBE0, and r²SCAN more so, tend to spread a hole or an extra electron too widely, which makes such ions too stable. An anion counts only if it holds its electron, in ωB97M-V and at its own structure, since the energy of one that doesn't depends on the basis.", "CCSD(T)": "On BHandHLYP's determinant of the same state, in x2c-QZVPPall with diffuse s to f functions (on H, x2c-TZVPPall with diffuse s and p). The empty orbitals are cut to the natural ones with fillings over about 10⁻⁴, and MP2 adds the rest. The valence is correlated, with the outer core of groups 1 to 12 and the filled d shell of groups 13 and 14. It isn't extrapolated to a complete basis.", "shared_terms": "Every method's value includes the same spin–orbit shift, from two-component X2C with Boettger's screening, in a split-valence basis, with 30% exact and 70% non-collinear Slater exchange, whose spin part is scaled where a transition metal's spin would otherwise change. In tests that scaling itself lowered a state by up to 0.14 eV (2% of an ionisation energy), and which states had it isn't recorded. The shift can also miss much of a degenerate level's lowering, which matters most in small radicals of heavy metals. Adiabatic values and thresholds are for 0 K, with the same unscaled zero-point energies. Vertical ones have none. An affinity is positive where the anion lies below the neutral.", "neutrals_whose_search_was_refined_in_PBE0-D3(BJ)_in_dft": ["CoCl2"]}, "checks_against_measurements": ["On 24 measured vertical ionisation energies of transition metals' compounds (d⁰ and d¹⁰ halides and oxides, metallocenes and two carbonyls), ωB97M-V is off by a mean of 0.22 eV (2.3%), which passes the limit of 5% that was set beforehand, as do its trends. It had no case like this one, so this counts as unchecked.", "On 23 measured adiabatic ionisation energies of transition metals' compounds (small oxides, carbonyls, Cp compounds and three monofluorides), ωB97M-V is off by a mean of 0.22 eV (2.9%), which passes the limit of 5% that was set beforehand, as do its trends. It had no case like this one, so this counts as unchecked.", "On 36 measured adiabatic electron affinities of transition metals' compounds (mostly oxides and carbonyls, with only two halides), ωB97M-V is off by a mean of 0.20 eV (9.8%), which passes the limit of 12% that was set beforehand, as do its trends. It had no case like this one, so this counts as unchecked.", "On 14 measured vertical detachment energies (two thirds of them of metal halides' closed-shell anions), ωB97M-V is off by a mean of 0.13 eV (2.7%), but that is too few to judge. It gave no value for 1 more. Its mean signed error is -2.0%, and its largest is 0.22 eV. Its differences between related molecules are 17% off, and 5 of the 5 that are clearly not zero have the right sign. The other methods' mean errors are PBE0-D3(BJ) 11.1% on 14, r²SCAN-D4 15.0% on 14, B2GP-PLYP-D3(BJ) 5.4% on 14, CCSD(T) 1.2% on 14.", "On 16 measured thresholds of dissociative ionisation (of halomethanes, three hydrides and three carbonyls), ωB97M-V is off by a mean of 0.25 eV (2.1%), which passes the limit of 3% that was set beforehand, as do its trends. It had no case like this one, so this counts as unchecked.", "Vertical affinities and the other thresholds have no check of their own."], "check_of_the_search": "120 of these molecules, of up to 25 atoms, were drawn at random and calculated again from other starts, with twice the search. Of 63 main-group ones, 59 kept their ionisation energies and adiabatic affinity within 0.05 eV (about 0.5% of an ionisation energy), and in 1 a value changed by over 0.2 eV or only one search found the ion. Of 57 with a transition metal, 54 kept their ionisation energies and adiabatic affinity within 0.05 eV (about 0.5% of an ionisation energy), and in none a value changed by over 0.2 eV or only one search found the ion.", "check_in_a_second_code": "Psi4 1.11 repeated ωB97M-V's single points for 56 small molecules drawn at random, from its own first guess and with no search for the electronic state. Of 99 adiabatic ionisation energies and affinities, 88 agree within 0.02 eV (about 0.2% of an ionisation energy, or 1% of an affinity), and 9 differ by over 0.1 eV. In 8 of those Psi4's total energies are the higher, as they would be if it stopped in a higher state. The median difference is 0.3 meV. ", "doubts": ["Some of these results are doubtful; see the notes after them."], "ionisation": {"vertical_ionisation_energy": {"eV": {"ωB97M-V": 10.85, "PBE0-D3(BJ)": 10.71, "r²SCAN-D4": 10.65, "B2GP-PLYP-D3(BJ)": 10.85, "CCSD(T)": 10.95}, "agreement": "They agree on its sign, and span 0.30 eV (3% of ωB97M-V's).", "of_which_eV": {"spin–orbit": -0.04}}, "adiabatic_ionisation_energy": {"the_ion_is": "rearranged", "eV": {"ωB97M-V": 10.06, "PBE0-D3(BJ)": 10.32, "r²SCAN-D4": 10.95, "B2GP-PLYP-D3(BJ)": 10.26, "CCSD(T)": 10.36}, "agreement": "They agree on its sign, and span 0.89 eV (9% of ωB97M-V's).", "of_which_eV": {"zero-point": -0.01, "spin–orbit": -0.02}}, "the_ion's_relaxation_from_the_neutral's_structure_in_ωB97M-V_eV": -0.8, "the_orbital_that_is_emptied_in_ωB97M-V": {"percent_on": {"Br 4p": 60, "Cl 3p": 38}, "rms_radius_Å": 2.2, "without_that_electron_it_is_a": "sextet"}, "notes": ["CoCl2Br⁺ has 1 new Cl–Br contact at a bonding distance (2.16 Å).", "A spectrum is unlikely to show the adiabatic value, since that form is so unlike the neutral, and a barrier may lie between them.", "In the search's def2-SVP, the lowest form with the neutral's bonds is a sextet 0.6 eV higher, which may not be a minimum."]}, "attachment": {"vertical_electron_affinity": {"eV": {"ωB97M-V": 4.26, "PBE0-D3(BJ)": 3.98, "r²SCAN-D4": 3.53, "B2GP-PLYP-D3(BJ)": 4.12, "CCSD(T)": 4.12}, "agreement": "They agree on its sign, and span 0.73 eV (17% of ωB97M-V's).", "of_which_eV": {"spin–orbit": 0.01}}, "adiabatic_electron_affinity": {"eV": {"ωB97M-V": 4.64, "PBE0-D3(BJ)": 4.29, "r²SCAN-D4": 3.75, "B2GP-PLYP-D3(BJ)": 4.51, "CCSD(T)": 4.41}, "agreement": "They agree on its sign, and span 0.89 eV (19% of ωB97M-V's).", "of_which_eV": {"zero-point": 0.02, "spin–orbit": 0.0}}, "anion's_vertical_detachment_energy": {"eV": {"ωB97M-V": 5.03, "PBE0-D3(BJ)": 4.66, "r²SCAN-D4": 4.1, "B2GP-PLYP-D3(BJ)": 4.89, "CCSD(T)": 4.84}, "agreement": "They agree on its sign, and span 0.93 eV (18% of ωB97M-V's).", "of_which_eV": {"spin–orbit": 0.0}}, "the_ion's_relaxation_from_the_neutral's_structure_in_ωB97M-V_eV": -0.36, "the_extra_electron's_orbital_in_the_relaxed_anion_in_ωB97M-V": {"percent_on": {"Co 3d": 87, "Cl 3p": 12}, "rms_radius_Å": 1.1, "without_that_electron_it_is_a": "quintet"}}, "breaking": {"a_threshold_is": "The least energy that an electron has to bring, for two parts at rest in their lowest forms. An ion can appear later than that, since no barrier or rate of breaking is calculated, and attachment happens only at the molecule's resonances, which aren't calculated either. A negative threshold means that the step gives out energy. To break a bond into neutrals or an ion pair, an electron usually has to excite the molecule first, which can take several eV more than the energy given. Only the breaks that are listed were calculated, and another, such as one within a ligand or the loss of H2 or HX, may need less.", "breaks": [{"parts": [{"species": "CoClBr", "name": "bromochlorocobalt", "spins": {"CoClBr": "quartet", "CoClBr⁺": "quintet", "CoClBr⁻": "triplet"}, "in_ωB97M-V_eV": {"adiabatic ionisation energy": 10.61, "adiabatic electron affinity": 2.6}}, {"species": "Cl", "name": "chlorine atom", "spins": {"Cl": "doublet", "Cl⁺": "triplet", "Cl⁻": "singlet"}, "in_ωB97M-V_eV": {"adiabatic ionisation energy": 12.99, "adiabatic electron affinity": 3.59}}], "thresholds": [{"bond dissociation energy at 0 K": "CoCl2Br → CoClBr + Cl", "eV": {"ωB97M-V": 1.63, "PBE0-D3(BJ)": 1.97, "r²SCAN-D4": 2.57, "B2GP-PLYP-D3(BJ)": 1.72, "CCSD(T)": 1.86}, "agreement": "They agree on its sign, and span 0.94 eV (58% of ωB97M-V's).", "of_which_eV": {"zero-point": -0.04, "spin–orbit": -0.04}}, {"dissociative ionisation": "e⁻ + CoCl2Br → CoClBr⁺ + Cl + 2 e⁻", "eV": {"ωB97M-V": 12.24, "PBE0-D3(BJ)": 12.14, "r²SCAN-D4": 12.3, "B2GP-PLYP-D3(BJ)": 12.43, "CCSD(T)": 12.39}, "agreement": "They agree on its sign, and span 0.29 eV (2% of ωB97M-V's).", "of_which_eV": {"zero-point": -0.04, "spin–orbit": -0.05}, "dissociation_energy_of_CoCl2Br⁺_into_these_in_ωB97M-V_eV": 2.18}, {"dissociative ionisation": "e⁻ + CoCl2Br → CoClBr + Cl⁺ + 2 e⁻", "eV": {"ωB97M-V": 14.62, "PBE0-D3(BJ)": 14.95, "r²SCAN-D4": 15.6, "B2GP-PLYP-D3(BJ)": 14.6, "CCSD(T)": 14.77}, "agreement": "They agree on its sign, and span 1.00 eV (7% of ωB97M-V's).", "of_which_eV": {"zero-point": -0.04, "spin–orbit": -0.01}, "dissociation_energy_of_CoCl2Br⁺_into_these_in_ωB97M-V_eV": 4.56}, {"dissociative attachment": "e⁻ + CoCl2Br → CoClBr⁻ + Cl", "eV": {"ωB97M-V": -0.97, "PBE0-D3(BJ)": -0.51, "r²SCAN-D4": 0.0, "B2GP-PLYP-D3(BJ)": -1.09, "CCSD(T)": -0.69}, "agreement": "They leave its sign open, as one is within 0.05 eV of zero, and span 1.09 eV (112% of ωB97M-V's).", "of_which_eV": {"zero-point": -0.05, "spin–orbit": -0.04}, "dissociation_energy_of_CoCl2Br⁻_into_these_in_ωB97M-V_eV": 3.67}, {"dissociative attachment": "e⁻ + CoCl2Br → CoClBr + Cl⁻", "eV": {"ωB97M-V": -1.95, "PBE0-D3(BJ)": -1.55, "r²SCAN-D4": -1.0, "B2GP-PLYP-D3(BJ)": -1.79, "CCSD(T)": -1.66}, "agreement": "They agree on its sign, and span 0.95 eV (49% of ωB97M-V's).", "of_which_eV": {"zero-point": -0.04, "spin–orbit": 0.0}, "dissociation_energy_of_CoCl2Br⁻_into_these_in_ωB97M-V_eV": 2.68}, {"ion pair": "e⁻ + CoCl2Br → CoClBr⁺ + Cl⁻ + e⁻", "eV": {"ωB97M-V": 8.66, "PBE0-D3(BJ)": 8.62, "r²SCAN-D4": 8.73, "B2GP-PLYP-D3(BJ)": 8.92, "CCSD(T)": 8.86}, "agreement": "They agree on its sign, and span 0.30 eV (3% of ωB97M-V's).", "of_which_eV": {"zero-point": -0.04, "spin–orbit": -0.01}}]}, {"parts": [{"species": "CoCl2", "name": "cobalt dichloride", "spins": {"CoCl2": "quartet", "CoCl2⁺": "quintet", "CoCl2⁻": "triplet"}, "in_ωB97M-V_eV": {"adiabatic ionisation energy": 10.82, "adiabatic electron affinity": 2.53}}, {"species": "Br", "name": "bromine atom", "spins": {"Br": "doublet", "Br⁺": "triplet", "Br⁻": "singlet"}, "in_ωB97M-V_eV": {"adiabatic ionisation energy": 11.71, "adiabatic electron affinity": 3.23}}], "thresholds": [{"bond dissociation energy at 0 K": "CoCl2Br → CoCl2 + Br", "eV": {"ωB97M-V": 0.98, "PBE0-D3(BJ)": 1.42, "r²SCAN-D4": 2.03, "B2GP-PLYP-D3(BJ)": 1.16, "CCSD(T)": 1.27}, "agreement": "They agree on its sign, and span 1.05 eV (107% of ωB97M-V's).", "of_which_eV": {"zero-point": -0.03, "spin–orbit": -0.15}}, {"dissociative ionisation": "e⁻ + CoCl2Br → CoCl2⁺ + Br + 2 e⁻", "eV": {"ωB97M-V": 11.8, "PBE0-D3(BJ)": 11.81, "r²SCAN-D4": 11.99, "B2GP-PLYP-D3(BJ)": 11.78, "CCSD(T)": 11.89}, "agreement": "They agree on its sign, and span 0.21 eV (2% of ωB97M-V's).", "of_which_eV": {"zero-point": -0.03, "spin–orbit": -0.15}, "dissociation_energy_of_CoCl2Br⁺_into_these_in_ωB97M-V_eV": 1.74}, {"dissociative ionisation": "e⁻ + CoCl2Br → CoCl2 + Br⁺ + 2 e⁻", "eV": {"ωB97M-V": 12.69, "PBE0-D3(BJ)": 13.17, "r²SCAN-D4": 13.84, "B2GP-PLYP-D3(BJ)": 12.83, "CCSD(T)": 12.95}, "agreement": "They agree on its sign, and span 1.15 eV (9% of ωB97M-V's).", "of_which_eV": {"zero-point": -0.03, "spin–orbit": -0.2}, "dissociation_energy_of_CoCl2Br⁺_into_these_in_ωB97M-V_eV": 2.62}, {"dissociative attachment": "e⁻ + CoCl2Br → CoCl2⁻ + Br", "eV": {"ωB97M-V": -1.55, "PBE0-D3(BJ)": -1.0, "r²SCAN-D4": -0.49, "B2GP-PLYP-D3(BJ)": -1.54, "CCSD(T)": -1.21}, "agreement": "They agree on its sign, and span 1.06 eV (68% of ωB97M-V's).", "of_which_eV": {"zero-point": -0.04, "spin–orbit": -0.15}, "dissociation_energy_of_CoCl2Br⁻_into_these_in_ωB97M-V_eV": 3.08}, {"dissociative attachment": "e⁻ + CoCl2Br → CoCl2 + Br⁻", "eV": {"ωB97M-V": -2.25, "PBE0-D3(BJ)": -1.84, "r²SCAN-D4": -1.3, "B2GP-PLYP-D3(BJ)": -2.08, "CCSD(T)": -1.99}, "agreement": "They agree on its sign, and span 0.95 eV (42% of ωB97M-V's).", "of_which_eV": {"zero-point": -0.03, "spin–orbit": 0.0}, "dissociation_energy_of_CoCl2Br⁻_into_these_in_ωB97M-V_eV": 2.38}, {"ion pair": "e⁻ + CoCl2Br → CoCl2⁺ + Br⁻ + e⁻", "eV": {"ωB97M-V": 8.57, "PBE0-D3(BJ)": 8.55, "r²SCAN-D4": 8.66, "B2GP-PLYP-D3(BJ)": 8.55, "CCSD(T)": 8.63}, "agreement": "They agree on its sign, and span 0.11 eV (1% of ωB97M-V's).", "of_which_eV": {"zero-point": -0.03, "spin–orbit": 0.01}}]}], "notes": ["In ωB97M-V the lowest dissociative ionisation here is e⁻ + CoCl2Br → CoCl2⁺ + Br + 2 e⁻, at 11.80 eV. It's the lowest in the other methods too.", "In ωB97M-V the lowest dissociative attachment here is e⁻ + CoCl2Br → CoCl2 + Br⁻, at -2.25 eV. It's the lowest in the other methods too."]}, "structures": [{"species": "CoCl2Br", "spin": "quintet", "⟨S²⟩_in_ωB97M-V": 6.02, "spins_relaxed": ["singlet", "triplet", "quintet"], "electronic_energies_of_other_low_spins_over_this_one_eV": {"triplet": {"ωB97M-V": 0.46, "PBE0-D3(BJ)": 0.68, "r²SCAN-D4": 1.12, "B2GP-PLYP-D3(BJ)": 0.62, "note": "This is a mixture of spins (⟨S²⟩ is 2.90 in ωB97M-V), so the pure triplet's gap may differ much."}}, "starts_relaxed": {"by the learned potential": 42, "by DFT": 17}, "in_ωB97X-D3(BJ)": {"parts": [{"part": "Co", "count": 1, "Hirshfeld_charge_e": 0.38, "Hirshfeld_spin": 2.89}, {"part": "Cl", "count": 2, "distances_Å": {"Co–Cl": 2.084}, "Hirshfeld_charge_e": -0.14, "Hirshfeld_spin": 0.36}, {"part": "Br", "count": 1, "distances_Å": {"Co–Br": 2.222}, "Hirshfeld_charge_e": -0.1, "Hirshfeld_spin": 0.4}], "angles_degrees": {"Br–Co–Cl": [119], "Cl–Co–Cl": [121]}, "zero_point_energy_eV": 0.093, "harmonic_wavenumbers_cm⁻¹": "90 102 103 301 431 477", "atoms_Å": "Co 0.000 0.000 0.000; Cl 0.580 -1.970 0.351; Cl -1.984 0.603 0.201; Br 1.532 1.493 -0.602"}}, {"species": "CoCl2Br⁺", "spin": "quartet", "⟨S²⟩_in_ωB97M-V": 3.76, "spins_relaxed": ["doublet", "quartet", "sextet"], "starts_relaxed": {"by the learned potential": 60, "by DFT": 25}, "in_ωB97X-D3(BJ)": {"parts": [{"part": "Co", "count": 1, "Hirshfeld_charge_e": 0.56, "Hirshfeld_spin": 2.7}, {"part": "Cl", "count": 1, "distances_Å": {"Co–Cl": 2.058}, "Hirshfeld_charge_e": -0.11, "Hirshfeld_spin": 0.21}, {"part": "Cl", "count": 1, "distances_Å": {"Co–Cl": 2.392}, "Hirshfeld_charge_e": 0.21, "Hirshfeld_spin": 0.03}, {"part": "Br", "count": 1, "distances_Å": {"Co–Br": 2.614}, "Hirshfeld_charge_e": 0.34, "Hirshfeld_spin": 0.06}], "angles_degrees": {"Br–Co–Cl": [51, 134], "Cl–Co–Cl": [175]}, "zero_point_energy_eV": 0.085, "harmonic_wavenumbers_cm⁻¹": "45 69 108 197 452 497", "atoms_Å": "Co 0.000 0.000 0.000; Cl 0.880 -1.859 0.088; Cl -1.089 2.127 0.104; Br -0.181 1.853 -1.834"}}, {"species": "CoCl2Br⁻", "spin": "quartet", "⟨S²⟩_in_ωB97M-V": 3.76, "spins_relaxed": ["doublet", "quartet"], "starts_relaxed": {"by the learned potential": 28, "by DFT": 9}, "in_ωB97X-D3(BJ)": {"parts": [{"part": "Co", "count": 1, "Hirshfeld_charge_e": 0.24, "Hirshfeld_spin": 2.69}, {"part": "Cl", "count": 2, "distances_Å": {"Co–Cl": 2.216}, "Hirshfeld_charge_e": -0.41, "Hirshfeld_spin": 0.1}, {"part": "Br", "count": 1, "distances_Å": {"Co–Br": 2.365}, "Hirshfeld_charge_e": -0.42, "Hirshfeld_spin": 0.1}], "angles_degrees": {"Br–Co–Cl": [120], "Cl–Co–Cl": [120]}, "zero_point_energy_eV": 0.075, "harmonic_wavenumbers_cm⁻¹": "77 88 99 238 341 373", "atoms_Å": "Co 0.000 0.000 0.000; Cl 2.198 0.200 -0.196; Cl -1.004 0.526 1.904; Br -1.302 -0.508 -1.907"}}], "notes_on_the_results": {"doubts": ["CCSD(T) is unsure, since its triples move it by 0.65 eV for e⁻ + CoCl2Br → CoClBr + Cl⁺ + 2 e⁻ (and over 0.6 eV for 2 more thresholds).", "In r²SCAN-D4, CoCl2Br⁺ slid away from the electronic state that it started in.", "In the reference determinant of B2GP-PLYP-D3(BJ), CoCl2⁻ is a mixture of spins (⟨S²⟩ is 2.17, against 2.00 for a pure triplet), which makes B2GP-PLYP-D3(BJ) less sure.", "The lowest state of CoCl2Br⁻ at the neutral's structure differs from the neutral's by more than one electron's orbital, so a spectrum's first strong band may be another's.", "The lowest state of CoCl2Br at the anion's structure differs from the anion's by more than one electron's orbital, so a spectrum's first strong band may be another's.", "In r²SCAN-D4 the adiabatic ionisation energy is above the vertical one, by up to 0.28 eV in electronic energy, which a method's own lowest structures and states couldn't give. These are single points on ωB97X-D3(BJ)'s, so at least one of the two values is poor there."]}, "run_times": ["search over shapes, conformers and spins, with the learned potential OrbMol-v2, 2 runs (3 to 4 atoms): 13 to 23 s each on 4 vCPUs (AMD EPYC).", "ωB97X-D3(BJ) relaxations of a neutral species, with its vibrations, and its single points in four functionals and with spin–orbit coupling, and its ions at that structure, its Hartree–Fock orbitals and its dipole in small fields, in PySCF, 5 runs (1 to 4 atoms): 18 to 2,552 s each on 4 vCPUs (AMD EPYC).", "CCSD(T) in a quadruple-zeta basis, in PySCF, 6 runs (4 atoms): 822 to 1,233 s each on 16 vCPUs (AMD EPYC).", "search over the ions' shapes, conformers and spins, with the learned potential OrbMol-v2, 3 runs (3 to 4 atoms): 17 to 36 s each on 4 vCPUs (AMD EPYC).", "ωB97X-D3(BJ) relaxations of a cation, with its vibrations, and its single points in four functionals and with spin–orbit coupling, in PySCF, 5 runs (1 to 4 atoms): 14 to 1,729 s each on 4 vCPUs (AMD EPYC).", "ωB97X-D3(BJ) relaxations of an anion, with its vibrations, and its single points in four functionals and with spin–orbit coupling, in PySCF, 5 runs (1 to 4 atoms): 13 to 783 s each on 4 vCPUs (AMD EPYC).", "CCSD(T) in a quadruple-zeta basis, in PySCF, 12 runs (3 atoms): 234 to 609 s each on 8 vCPUs (AMD EPYC, Intel Xeon).", "CCSD(T) in a quadruple-zeta basis, in PySCF, 6 runs (1 atoms): 6 to 16 s each on 4 vCPUs (AMD EPYC)."]}